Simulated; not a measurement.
{"formula": "Ag2GaAlO4", "space_group": "P-3m1", "property": "quasiparticle band gap", "method": {"name": "G₀W₀ from r²SCAN with the DFT code's correction for the incomplete basis, without phonons or spin–orbit coupling, but for the values that name the coupling", "program": "The DFT code, with the basis correction from", "known_error": "In our tests on 29 compounds of Ag, G₀W₀ from r²SCAN with the basis correction and the self-energy's diagonal alone missed 16 measured band gaps by 0.2 eV on average (by 7% in the median) and by 0.4 at worst, and was too wide in 4 and too narrow in 12. It lay from 0.27 eV below to 0.70 eV above the 13 measured optical gaps, which excitons can lower, and differed from them by 9% in the median. Spin–orbit coupling was included in those tests."}, "notes": ["For the gap with spin–orbit coupling, each band edge is moved as the coupling moves it in r²SCAN.", "Excitons absorb light below this gap: by some tens of meV in a covalent semiconductor, by up to several tenths of an eV in an oxide, and by 1 to 4 eV where molecular ions or separate groups, such as NO₂⁻ or VO₄³⁻, hold them.", "Coordinates of k are in the reciprocal axes of the conventional cell."], "structure": {"cell": {"a": 2.931, "c": 12.349}, "sites": [["Ag", "2d", "1/3", "2/3", 0.253], ["Ga", "1a", 0, 0, 0], ["Al", "1b", 0, 0, 0.5], ["O", "2d", "1/3", "2/3", 0.0827], ["O", "2d", "1/3", "2/3", 0.4238]], "relaxed_in": "r²SCAN", "starting_structure": "a calculated one from the Open Quantum Materials Database"}, "values": {"band_gap_eV": 2.72, "gap_type": "indirect", "valence_top_at": "M", "conduction_bottom_at": "Γ", "least_direct_gap_eV": 4.05, "least_direct_gap_at": "near k = (0.02, 0, 0.06)", "numerical_error_eV": 0.25, "quasiparticle_weight_at_valence_top": 0.76, "quasiparticle_weight_at_conduction_bottom": 0.79, "gap_between_the_same_states_in_r²SCAN_eV": 1.49, "gap_between_the_same_states_with_bare_exchange_eV": 9.3, "band_gap_with_spin_orbit_eV": 2.71, "least_direct_gap_with_spin_orbit_eV": 4.02}, "ground_state": {"method": "r²SCAN", "program": "dft", "energy_above_hull_meV_per_atom": 8, "band_gap_eV": 1.49, "magnetic_order": "none"}, "notes_on_the_results": {"notes": ["On 128 k-points, with the screening and the empty bands cut off at 100 eV, G₀W₀'s gap is an unconverged 2.40 eV between the final edge states. Extrapolating the mesh, from 72 and 128 points, changes that by −0.01 eV. The DFT code's own correction for the incomplete basis, taken from two further runs on that finer mesh, one without it and one with it and with the program's own choice of bands and screening cutoff, changes it by +0.33 eV. The numerical error is about ±0.25 eV, mostly from the basis. The basis's share of that error isn't measured for this crystal, but is taken as 40% of the correction, and at least 0.25 eV.", "The compact d levels of Ag converge very slowly with the basis in GW, so where they form a band edge, the gap rests on the DFT code's correction for that basis, and may be off by a few tenths of an eV.", "Spin–orbit coupling changes r²SCAN's gap by under 0.02 eV.", "As is usual, this G₀W₀ takes only the self-energy's diagonal, and linearises the quasiparticle equation. The weights Z are from the runs without the basis correction.", "The DFT code gives the quasiparticle levels and their correction for the basis, and our own scripts extrapolate them in k-points and interpolate them onto a denser mesh of k-points."]}, "run_times": {"this_property": ["G₀W₀@r²SCAN quasiparticle energies with their ground state, 2 runs (8 atoms, 248 bands, 100 eV screening cutoff): 24 s (72 k-points) and 35 s (128 k-points) on 4 vCPUs (AMD EPYC).", "r²SCAN single point with band energies, 2 runs (8 atoms, 128 k-points): 7 s (bands at 26 k-points) and 9 s (bands at 2 k-points) on 4 vCPUs (AMD EPYC).", "G₀W₀@r²SCAN quasiparticle energies without the basis correction, with their ground state (8 atoms, 128 k-points, 248 bands, 100 eV screening cutoff): 3.2 min on 4 vCPUs (Intel Xeon).", "G₀W₀@r²SCAN quasiparticle energies with the basis correction, with their ground state (8 atoms, 128 k-points, 178 bands, 100 eV screening cutoff): 3.6 min on 4 vCPUs (Intel Xeon).", "r²SCAN+SOC single point with band energies (8 atoms, 128 k-points, with a search for the band edges over many further k-points): 8 s on 16 vCPUs (AMD EPYC).", "Together these used 35 vCPU-minutes."]}}